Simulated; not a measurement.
{"formula": "Li3Ce2YSe6", "space_group": "C2/m", "property": "altermagnetism and spin splitting", "method": {"name": "r²SCAN", "program": "dft", "known_error": "Its classing of a given order agreed with a second analysis for all 137 antiferromagnets in our tests, so it is as sure as the calculated order and structure."}, "notes": ["These values belong to the calculated collinear order, which may well not be the real one, and another order would have others.", "The remaining notes are on the crystal's structure and ground state.", "r²SCAN leaves the 4f electron of trivalent Ce at the Fermi level, which can make an insulator a metal. A partly filled 4f shell has several states in r²SCAN, and a calculation can end in one that is up to 0.1 eV per atom above the lowest.", "r²SCAN can choose the wrong magnetic order, or give one to a crystal that really has none."], "caution": "The crystal's structure or ground state is in some doubt; see the notes after the results.", "values": {"is_altermagnet": false, "largest_spin_moment_within_a_sphere_μB": 1.01}, "structure": {"cell": {"a": 7.255, "b": 12.583, "c": 6.935, "beta": 110.24}, "sites": [["Li", "2a", 0, 0, 0], ["Li", "4g", 0, 0.3416, 0], ["Ce", "4h", 0, 0.1674, 0.5], ["Y", "2d", 0, 0.5, 0.5], ["Se", "4i", 0.2598, 0, 0.7539], ["Se", "8j", 0.2466, 0.3384, 0.7563]], "relaxed_in": "r²SCAN", "starting_structure": "a calculated one from the Alexandria database"}, "ground_state": {"method": "r²SCAN", "program": "dft", "energy_above_hull_meV_per_atom": 0, "magnetic_order": "antiferromagnetic", "kind_of_order_is_decided_in_this_method": false}, "notes_on_the_results": {"notes": ["In the calculated order, spins are opposed in all of the Ce–Ce pairs at 4.18 Å and in all at 4.21 Å. The real crystal's pattern can be another.", "It isn't an altermagnet, since an inversion takes one spin's atoms to the other's, which makes the two spins' bands the same at every k-point. None of the orders that were searched is one.", "The remaining notes are on the crystal's structure and ground state.", "The magnetic order is undecided, since the lowest states are too close to rank with confidence.", "The gap depends on the order: in r²SCAN and on the same k-points, another state, with a net moment of 2.0 μB per formula unit, has a gap that is 0.11 eV narrower.", "Beside the open 4f shell of trivalent Ce, the gap in r²SCAN usually opens at the 4f levels, and one of this size was typically a third of HSE06's in our tests."]}}